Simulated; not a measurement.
{"series": "A molecule breaks one of a surface atom's bonds (the proton's relay: H₂O; the surface: amorphous SiO₂ with 4.1 OH per nm²; the site: 1; the bond: to *O (a back bond); the atom's end groups: F₃; the atom's bonds to the solid: 1; the earlier steps: 2 × HF)", "what_changes": "the etchant", "about": "These values are gathered from the members' own records, and the series may have further members that aren't given here. A pair of members is compared in the methods that have both. The methods disagree on it if two put it in opposite orders, each by more than any stated margin, and it's otherwise too close to tell if one is within that margin. Signs are counted likewise. A percentage is null where the mean size is within the margin. Agreement between methods doesn't show that they're right.", "quantities": [{"quantity": "the barrier from the lowest earlier minimum on the surface to the saddle, in eV", "methods_and_checks": ["Plane-wave PAW DFT on slabs in the DFT code, with no zero-point terms. A learned potential proposed the structures, r²SCAN+rVV10 converged them, and any other method is a single point on those. Where 17 saddles from the same search were set against experiments, mostly for small molecules on silicon and metals, r²SCAN+rVV10's energy from the gas was off by 0.38 eV on average (70% of their mean size), and too low in 16. Against seven measured activation energies of eliminations from silanes, halodisilanes and germanes in the gas, r²SCAN+rVV10 with zero-point terms was off by 0.18 eV on average (8%), and missed our mark on the changes between like reactions (0.28 eV off, or about 100% of their mean size). On those molecules ωB97M-V (7%) and CCSD(T) (5%) met our marks. The highest step of one atom's removal didn't predict the measured activation energies of eight whole etches of Si and SiO₂, and missed our mark. Three of those, all by halogens or their atoms, had a stage for which no path to a stable product was found, and the other five were off by 0.8 eV on average (about 80%). RPBE has no dispersion term, so can put a state that dispersion binds, as it does a large adsorbed molecule, far too high. The methods' agreement is therefore also counted without it. A value “on a cluster” is a hybrid's on the slab, corrected to the named method on a cluster that is cut from it, and so isn't independent of that hybrid's."], "members": [{"member": "HCl", "note": "Its own record lists a doubt. In its adsorbed complex a proton is shared or has passed to a base.", "r²SCAN+rVV10": 0.98, "CCSD(T) on a cluster": 1.06, "HSE06-D3(BJ)": 0.96, "rev-vdW-DF2": 0.92, "RPBE": 1.01, "ωB97M-V": 0.95}, {"member": "HF", "note": "Its own record lists a doubt.", "r²SCAN+rVV10": 0.55, "CCSD(T) on a cluster": 0.76, "HSE06-D3(BJ)": 0.7, "rev-vdW-DF2": 0.62, "RPBE": 1.0, "ωB97M-V": 0.63}], "agreement": {"margin": 0.03, "all methods but CCSD(T) on a cluster and RPBE": {"on_each_member's_sign": {"agree": 2, "disagree": 0}, "on_each_pair's_order": {"agree": 1, "disagree": 0}}, "all methods": {"on_each_member's_sign": {"agree": 2, "disagree": 0}, "on_each_pair's_order": {"agree": 0, "disagree": 0, "too_close_to_tell": 1}}, "HSE06-D3(BJ) against r²SCAN+rVV10": {"on_each_member's_sign": {"agree": 2, "disagree": 0}, "on_each_pair's_order": {"agree": 1, "disagree": 0}, "mean_difference": 0.065, "mean_absolute_difference_as_percent_of_the_mean_size": 11.1, "mean_absolute_difference_in_changes_between_members_as_percent_of_their_mean_size": 39.5}, "rev-vdW-DF2 against r²SCAN+rVV10": {"on_each_member's_sign": {"agree": 2, "disagree": 0}, "on_each_pair's_order": {"agree": 1, "disagree": 0}, "mean_difference": 0.005, "mean_absolute_difference_as_percent_of_the_mean_size": 8.5, "mean_absolute_difference_in_changes_between_members_as_percent_of_their_mean_size": 30.2}, "ωB97M-V against r²SCAN+rVV10": {"on_each_member's_sign": {"agree": 2, "disagree": 0}, "on_each_pair's_order": {"agree": 1, "disagree": 0}, "mean_difference": 0.025, "mean_absolute_difference_as_percent_of_the_mean_size": 7.2, "mean_absolute_difference_in_changes_between_members_as_percent_of_their_mean_size": 25.6}, "CCSD(T) on a cluster against r²SCAN+rVV10": {"on_each_member's_sign": {"agree": 2, "disagree": 0}, "on_each_pair's_order": {"agree": 1, "disagree": 0}, "mean_difference": 0.145, "mean_absolute_difference_as_percent_of_the_mean_size": 19.0, "mean_absolute_difference_in_changes_between_members_as_percent_of_their_mean_size": 30.2}, "RPBE against r²SCAN+rVV10": {"on_each_member's_sign": {"agree": 2, "disagree": 0}, "on_each_pair's_order": {"agree": 0, "disagree": 0, "too_close_to_tell": 1}, "mean_difference": 0.24, "mean_absolute_difference_as_percent_of_the_mean_size": 31.4, "mean_absolute_difference_in_changes_between_members_as_percent_of_their_mean_size": 97.7}}}, {"quantity": "the largest rise on the whole way from the reactants to the products, any desorption included, in eV", "methods_and_checks": ["Plane-wave PAW DFT on slabs in the DFT code, with no zero-point terms. A learned potential proposed the structures, r²SCAN+rVV10 converged them, and any other method is a single point on those. Where 17 saddles from the same search were set against experiments, mostly for small molecules on silicon and metals, r²SCAN+rVV10's energy from the gas was off by 0.38 eV on average (70% of their mean size), and too low in 16. Against seven measured activation energies of eliminations from silanes, halodisilanes and germanes in the gas, r²SCAN+rVV10 with zero-point terms was off by 0.18 eV on average (8%), and missed our mark on the changes between like reactions (0.28 eV off, or about 100% of their mean size). On those molecules ωB97M-V (7%) and CCSD(T) (5%) met our marks. The highest step of one atom's removal didn't predict the measured activation energies of eight whole etches of Si and SiO₂, and missed our mark. Three of those, all by halogens or their atoms, had a stage for which no path to a stable product was found, and the other five were off by 0.8 eV on average (about 80%). RPBE has no dispersion term, so can put a state that dispersion binds, as it does a large adsorbed molecule, far too high. The methods' agreement is therefore also counted without it. A value “on a cluster” is a hybrid's on the slab, corrected to the named method on a cluster that is cut from it, and so isn't independent of that hybrid's."], "members": [{"member": "HCl", "note": "Its own record lists a doubt. In its adsorbed complex a proton is shared or has passed to a base. It includes the relay's own desorption.", "r²SCAN+rVV10": 1.45, "CCSD(T) on a cluster": 1.24, "HSE06-D3(BJ)": 1.28, "rev-vdW-DF2": 1.17, "RPBE": 1.01, "ωB97M-V": 1.27}, {"member": "HF", "note": "Its own record lists a doubt. It includes the relay's own desorption.", "r²SCAN+rVV10": 1.03, "CCSD(T) on a cluster": 0.91, "HSE06-D3(BJ)": 0.93, "rev-vdW-DF2": 0.82, "RPBE": 1.0, "ωB97M-V": 0.95}], "agreement": {"margin": 0.03, "all methods but CCSD(T) on a cluster and RPBE": {"on_each_member's_sign": {"agree": 2, "disagree": 0}, "on_each_pair's_order": {"agree": 1, "disagree": 0}}, "all methods": {"on_each_member's_sign": {"agree": 2, "disagree": 0}, "on_each_pair's_order": {"agree": 0, "disagree": 0, "too_close_to_tell": 1}}, "HSE06-D3(BJ) against r²SCAN+rVV10": {"on_each_member's_sign": {"agree": 2, "disagree": 0}, "on_each_pair's_order": {"agree": 1, "disagree": 0}, "mean_difference": -0.135, "mean_absolute_difference_as_percent_of_the_mean_size": 10.9, "mean_absolute_difference_in_changes_between_members_as_percent_of_their_mean_size": 16.7}, "rev-vdW-DF2 against r²SCAN+rVV10": {"on_each_member's_sign": {"agree": 2, "disagree": 0}, "on_each_pair's_order": {"agree": 1, "disagree": 0}, "mean_difference": -0.245, "mean_absolute_difference_as_percent_of_the_mean_size": 19.8, "mean_absolute_difference_in_changes_between_members_as_percent_of_their_mean_size": 16.7}, "ωB97M-V against r²SCAN+rVV10": {"on_each_member's_sign": {"agree": 2, "disagree": 0}, "on_each_pair's_order": {"agree": 1, "disagree": 0}, "mean_difference": -0.13, "mean_absolute_difference_as_percent_of_the_mean_size": 10.5, "mean_absolute_difference_in_changes_between_members_as_percent_of_their_mean_size": 23.8}, "CCSD(T) on a cluster against r²SCAN+rVV10": {"on_each_member's_sign": {"agree": 2, "disagree": 0}, "on_each_pair's_order": {"agree": 1, "disagree": 0}, "mean_difference": -0.165, "mean_absolute_difference_as_percent_of_the_mean_size": 13.3, "mean_absolute_difference_in_changes_between_members_as_percent_of_their_mean_size": 21.4}, "RPBE against r²SCAN+rVV10": {"on_each_member's_sign": {"agree": 2, "disagree": 0}, "on_each_pair's_order": {"agree": 0, "disagree": 0, "too_close_to_tell": 1}, "mean_difference": -0.235, "mean_absolute_difference_as_percent_of_the_mean_size": 19.0, "mean_absolute_difference_in_changes_between_members_as_percent_of_their_mean_size": 97.6}}}, {"quantity": "the saddle's energy from the gas, in eV", "methods_and_checks": ["Plane-wave PAW DFT on slabs in the DFT code, with no zero-point terms. A learned potential proposed the structures, r²SCAN+rVV10 converged them, and any other method is a single point on those. Where 17 saddles from the same search were set against experiments, mostly for small molecules on silicon and metals, r²SCAN+rVV10's energy from the gas was off by 0.38 eV on average (70% of their mean size), and too low in 16. Against seven measured activation energies of eliminations from silanes, halodisilanes and germanes in the gas, r²SCAN+rVV10 with zero-point terms was off by 0.18 eV on average (8%), and missed our mark on the changes between like reactions (0.28 eV off, or about 100% of their mean size). On those molecules ωB97M-V (7%) and CCSD(T) (5%) met our marks. The highest step of one atom's removal didn't predict the measured activation energies of eight whole etches of Si and SiO₂, and missed our mark. Three of those, all by halogens or their atoms, had a stage for which no path to a stable product was found, and the other five were off by 0.8 eV on average (about 80%). RPBE has no dispersion term, so can put a state that dispersion binds, as it does a large adsorbed molecule, far too high. The methods' agreement is therefore also counted without it. A value “on a cluster” is a hybrid's on the slab, corrected to the named method on a cluster that is cut from it, and so isn't independent of that hybrid's."], "members": [{"member": "HCl", "note": "Its own record lists a doubt. In its adsorbed complex a proton is shared or has passed to a base.", "r²SCAN+rVV10": -0.12, "CCSD(T) on a cluster": 0.27, "HSE06-D3(BJ)": 0.01, "rev-vdW-DF2": 0.0, "RPBE": 0.92, "ωB97M-V": 0.06}, {"member": "HF", "note": "Its own record lists a doubt.", "r²SCAN+rVV10": -0.68, "CCSD(T) on a cluster": -0.31, "HSE06-D3(BJ)": -0.39, "rev-vdW-DF2": -0.47, "RPBE": 0.56, "ωB97M-V": -0.48}], "agreement": {"margin": 0.03, "all methods but CCSD(T) on a cluster and RPBE": {"on_each_member's_sign": {"agree": 1, "disagree": 1}, "on_each_pair's_order": {"agree": 1, "disagree": 0}}, "all methods": {"on_each_member's_sign": {"agree": 0, "disagree": 2}, "on_each_pair's_order": {"agree": 1, "disagree": 0}}, "HSE06-D3(BJ) against r²SCAN+rVV10": {"on_each_member's_sign": {"agree": 1, "disagree": 0, "too_close_to_tell": 1}, "on_each_pair's_order": {"agree": 1, "disagree": 0}, "mean_difference": 0.21, "mean_absolute_difference_as_percent_of_the_mean_size": 52.5, "mean_absolute_difference_in_changes_between_members_as_percent_of_their_mean_size": 28.6}, "rev-vdW-DF2 against r²SCAN+rVV10": {"on_each_member's_sign": {"agree": 1, "disagree": 0, "too_close_to_tell": 1}, "on_each_pair's_order": {"agree": 1, "disagree": 0}, "mean_difference": 0.165, "mean_absolute_difference_as_percent_of_the_mean_size": 41.3, "mean_absolute_difference_in_changes_between_members_as_percent_of_their_mean_size": 16.1}, "ωB97M-V against r²SCAN+rVV10": {"on_each_member's_sign": {"agree": 1, "disagree": 1}, "on_each_pair's_order": {"agree": 1, "disagree": 0}, "mean_difference": 0.19, "mean_absolute_difference_as_percent_of_the_mean_size": 47.5, "mean_absolute_difference_in_changes_between_members_as_percent_of_their_mean_size": 3.6}, "CCSD(T) on a cluster against r²SCAN+rVV10": {"on_each_member's_sign": {"agree": 1, "disagree": 1}, "on_each_pair's_order": {"agree": 1, "disagree": 0}, "mean_difference": 0.38, "mean_absolute_difference_as_percent_of_the_mean_size": 95.0, "mean_absolute_difference_in_changes_between_members_as_percent_of_their_mean_size": 3.6}, "RPBE against r²SCAN+rVV10": {"on_each_member's_sign": {"agree": 0, "disagree": 2}, "on_each_pair's_order": {"agree": 1, "disagree": 0}, "mean_difference": 1.14, "mean_absolute_difference_as_percent_of_the_mean_size": 285.0, "mean_absolute_difference_in_changes_between_members_as_percent_of_their_mean_size": 35.7}}}, {"quantity": "the adsorption energy, in eV", "methods_and_checks": ["Plane-wave PAW DFT on slabs in the DFT code, with no zero-point terms. A learned potential proposed the structures, r²SCAN+rVV10 converged them, and any other method is a single point on those. Where 17 saddles from the same search were set against experiments, mostly for small molecules on silicon and metals, r²SCAN+rVV10's energy from the gas was off by 0.38 eV on average (70% of their mean size), and too low in 16. Against seven measured activation energies of eliminations from silanes, halodisilanes and germanes in the gas, r²SCAN+rVV10 with zero-point terms was off by 0.18 eV on average (8%), and missed our mark on the changes between like reactions (0.28 eV off, or about 100% of their mean size). On those molecules ωB97M-V (7%) and CCSD(T) (5%) met our marks. The highest step of one atom's removal didn't predict the measured activation energies of eight whole etches of Si and SiO₂, and missed our mark. Three of those, all by halogens or their atoms, had a stage for which no path to a stable product was found, and the other five were off by 0.8 eV on average (about 80%). RPBE has no dispersion term, so can put a state that dispersion binds, as it does a large adsorbed molecule, far too high. The methods' agreement is therefore also counted without it. A value “on a cluster” is a hybrid's on the slab, corrected to the named method on a cluster that is cut from it, and so isn't independent of that hybrid's."], "members": [{"member": "HCl", "note": "Its own record lists a doubt. In its adsorbed complex a proton is shared or has passed to a base.", "r²SCAN+rVV10": -1.1, "CCSD(T) on a cluster": -0.8, "HSE06-D3(BJ)": -0.95, "rev-vdW-DF2": -0.92, "RPBE": -0.09, "ωB97M-V": -0.89}, {"member": "HF", "note": "Its own record lists a doubt.", "r²SCAN+rVV10": -1.24, "CCSD(T) on a cluster": -1.07, "HSE06-D3(BJ)": -1.09, "rev-vdW-DF2": -1.08, "RPBE": -0.44, "ωB97M-V": -1.11}], "agreement": {"margin": 0.03, "all methods but CCSD(T) on a cluster and RPBE": {"on_each_member's_sign": {"agree": 2, "disagree": 0}, "on_each_pair's_order": {"agree": 1, "disagree": 0}}, "all methods": {"on_each_member's_sign": {"agree": 2, "disagree": 0}, "on_each_pair's_order": {"agree": 1, "disagree": 0}}, "HSE06-D3(BJ) against r²SCAN+rVV10": {"on_each_member's_sign": {"agree": 2, "disagree": 0}, "on_each_pair's_order": {"agree": 1, "disagree": 0}, "mean_difference": 0.15, "mean_absolute_difference_as_percent_of_the_mean_size": 12.8, "mean_absolute_difference_in_changes_between_members_as_percent_of_their_mean_size": 0.0}, "rev-vdW-DF2 against r²SCAN+rVV10": {"on_each_member's_sign": {"agree": 2, "disagree": 0}, "on_each_pair's_order": {"agree": 1, "disagree": 0}, "mean_difference": 0.17, "mean_absolute_difference_as_percent_of_the_mean_size": 14.5, "mean_absolute_difference_in_changes_between_members_as_percent_of_their_mean_size": 14.3}, "ωB97M-V against r²SCAN+rVV10": {"on_each_member's_sign": {"agree": 2, "disagree": 0}, "on_each_pair's_order": {"agree": 1, "disagree": 0}, "mean_difference": 0.17, "mean_absolute_difference_as_percent_of_the_mean_size": 14.5, "mean_absolute_difference_in_changes_between_members_as_percent_of_their_mean_size": 57.1}, "CCSD(T) on a cluster against r²SCAN+rVV10": {"on_each_member's_sign": {"agree": 2, "disagree": 0}, "on_each_pair's_order": {"agree": 1, "disagree": 0}, "mean_difference": 0.235, "mean_absolute_difference_as_percent_of_the_mean_size": 20.1, "mean_absolute_difference_in_changes_between_members_as_percent_of_their_mean_size": 92.9}, "RPBE against r²SCAN+rVV10": {"on_each_member's_sign": {"agree": 2, "disagree": 0}, "on_each_pair's_order": {"agree": 1, "disagree": 0}, "mean_difference": 0.905, "mean_absolute_difference_as_percent_of_the_mean_size": 77.4, "mean_absolute_difference_in_changes_between_members_as_percent_of_their_mean_size": 150.0}}}, {"quantity": "the reaction energy, in eV", "methods_and_checks": ["Plane-wave PAW DFT on slabs in the DFT code, with no zero-point terms. A learned potential proposed the structures, r²SCAN+rVV10 converged them, and any other method is a single point on those. Where 17 saddles from the same search were set against experiments, mostly for small molecules on silicon and metals, r²SCAN+rVV10's energy from the gas was off by 0.38 eV on average (70% of their mean size), and too low in 16. Against seven measured activation energies of eliminations from silanes, halodisilanes and germanes in the gas, r²SCAN+rVV10 with zero-point terms was off by 0.18 eV on average (8%), and missed our mark on the changes between like reactions (0.28 eV off, or about 100% of their mean size). On those molecules ωB97M-V (7%) and CCSD(T) (5%) met our marks. The highest step of one atom's removal didn't predict the measured activation energies of eight whole etches of Si and SiO₂, and missed our mark. Three of those, all by halogens or their atoms, had a stage for which no path to a stable product was found, and the other five were off by 0.8 eV on average (about 80%). RPBE has no dispersion term, so can put a state that dispersion binds, as it does a large adsorbed molecule, far too high. The methods' agreement is therefore also counted without it. A value “on a cluster” is a hybrid's on the slab, corrected to the named method on a cluster that is cut from it, and so isn't independent of that hybrid's."], "members": [{"member": "HCl", "note": "Its own record lists a doubt. In its adsorbed complex a proton is shared or has passed to a base.", "r²SCAN+rVV10": 0.35, "CCSD(T) on a cluster": 0.45, "HSE06-D3(BJ)": 0.33, "rev-vdW-DF2": 0.25, "RPBE": -0.01, "ωB97M-V": 0.38}, {"member": "HF", "note": "Its own record lists a doubt.", "r²SCAN+rVV10": -0.21, "CCSD(T) on a cluster": -0.16, "HSE06-D3(BJ)": -0.16, "rev-vdW-DF2": -0.26, "RPBE": -0.48, "ωB97M-V": -0.17}], "agreement": {"margin": 0.03, "all methods but CCSD(T) on a cluster and RPBE": {"on_each_member's_sign": {"agree": 2, "disagree": 0}, "on_each_pair's_order": {"agree": 1, "disagree": 0}}, "all methods": {"on_each_member's_sign": {"agree": 1, "disagree": 0, "too_close_to_tell": 1}, "on_each_pair's_order": {"agree": 1, "disagree": 0}}, "HSE06-D3(BJ) against r²SCAN+rVV10": {"on_each_member's_sign": {"agree": 2, "disagree": 0}, "on_each_pair's_order": {"agree": 1, "disagree": 0}, "mean_difference": 0.015, "mean_absolute_difference_as_percent_of_the_mean_size": 12.5, "mean_absolute_difference_in_changes_between_members_as_percent_of_their_mean_size": 12.5}, "rev-vdW-DF2 against r²SCAN+rVV10": {"on_each_member's_sign": {"agree": 2, "disagree": 0}, "on_each_pair's_order": {"agree": 1, "disagree": 0}, "mean_difference": -0.075, "mean_absolute_difference_as_percent_of_the_mean_size": 26.8, "mean_absolute_difference_in_changes_between_members_as_percent_of_their_mean_size": 8.9}, "ωB97M-V against r²SCAN+rVV10": {"on_each_member's_sign": {"agree": 2, "disagree": 0}, "on_each_pair's_order": {"agree": 1, "disagree": 0}, "mean_difference": 0.035, "mean_absolute_difference_as_percent_of_the_mean_size": 12.5, "mean_absolute_difference_in_changes_between_members_as_percent_of_their_mean_size": 1.8}, "CCSD(T) on a cluster against r²SCAN+rVV10": {"on_each_member's_sign": {"agree": 2, "disagree": 0}, "on_each_pair's_order": {"agree": 1, "disagree": 0}, "mean_difference": 0.075, "mean_absolute_difference_as_percent_of_the_mean_size": 26.8, "mean_absolute_difference_in_changes_between_members_as_percent_of_their_mean_size": 8.9}, "RPBE against r²SCAN+rVV10": {"on_each_member's_sign": {"agree": 1, "disagree": 0, "too_close_to_tell": 1}, "on_each_pair's_order": {"agree": 1, "disagree": 0}, "mean_difference": -0.315, "mean_absolute_difference_as_percent_of_the_mean_size": 112.5, "mean_absolute_difference_in_changes_between_members_as_percent_of_their_mean_size": 16.1}}}]}